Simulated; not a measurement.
{"formula": "PbS2", "space_group": "Pa-3", "property": "Seebeck coefficient against doping and temperature", "of": {"carriers": "holes"}, "method": {"name": "Boltzmann equation at a constant relaxation time, on r²SCAN's bands with spin–orbit coupling and without rVV10", "program": "The DFT code and BoltzTraP2 26.3.1", "known_error": "In our tests on 18 doped crystals with gaps under 1 eV in r²SCAN, it missed 76 measured coefficients by 24 μV/K in the median, and nine in ten by under 100."}, "notes": ["BoltzTraP2 interpolated the bands from 80 k-points that symmetry leaves distinct, and misses further points near the edges by about 1 meV.", "Each mass is that of one parabolic band with as many holes and the same conductivity or Seebeck coefficient. Those are of the holes alone, and count the undoped crystal's own among them.", "While one sign of carrier conducts, the coefficient depends on how the relaxation time changes with energy, and not on its length. The second set of values has scattering in proportion to the density of states, which in doped crystals missed measurements by more, nearly always falling short, and sometimes had the wrong sign.", "The highest power factor is sought among the dopings of 10¹⁷ to 10²¹ per cm³ that give the coefficient the carriers' own sign, and leave the Fermi level within 0.5 eV of the gap.", "Doping only moves the Fermi level in the static crystal's bands, which is crude at 10²¹ per cm³. Phonon drag and polarons are left out, and whether the crystal can be so doped or so heated isn't calculated.", "The remaining notes are on the crystal's structure and ground state.", "Without spin–orbit coupling, the gap in r²SCAN+rVV10 of a compound of Pb, Bi or Po can be far wider than the real one, as it is in PbTe and Bi₂Te₃.", "With spin–orbit coupling a gap in r²SCAN+rVV10 is usually too narrow, so it needn't be nearer the real one than the gap without."], "caution": "Some of these results are doubtful; see the notes after them.", "structure": {"cell": {"a": 6.885}, "sites": [["Pb", "4a", 0, 0, 0], ["S", "8c", 0.4128, 0.4128, 0.4128]], "relaxed_in": "r²SCAN+rVV10", "starting_structure": "a calculated one from the Open Quantum Materials Database"}, "values": {"net_doping_per_cm3": [1e+18, 1e+19, 1e+20, 1e+21], "seebeck_coefficient_microvolt_per_K": {"300 K": [405, 220, 83, 23], "600 K": [509, 319, 146, 48], "900 K": [361, 365, 195, 73]}, "seebeck_coefficient_with_scattering_by_density_of_states_microvolt_per_K": {"300 K": [328, 149, 46, 0], "600 K": [436, 246, 91, 3], "900 K": [398, 300, 129, 11]}, "conductivity_over_relaxation_time_1e18_per_ohm_m_s": {"300 K": [0.095, 0.93, 8.3, 56], "600 K": [0.087, 0.85, 7.9, 55], "900 K": [0.25, 0.82, 7.4, 54]}, "undoped_seebeck_coefficient_microvolt_per_K": {"600 K": 429, "900 K": 321}, "undoped_seebeck_coefficient_with_scattering_by_density_of_states_microvolt_per_K": {"600 K": 591, "900 K": 410}, "undoped_conductivity_over_relaxation_time_1e18_per_ohm_m_s": {"600 K": 0.011, "900 K": 0.21}, "undoped_carriers_of_each_sign_per_cm3": {"600 K": 1e+17, "900 K": 2.3e+18}, "fermi_level_below_the_valence_band_top_eV": {"300 K": [-0.05, 0.02, 0.14, 0.48], "600 K": [-0.17, -0.05, 0.11, 0.47], "900 K": [-0.23, -0.13, 0.08, 0.45]}, "conductivity_mass_in_electron_masses": {"300 K": [0.3, 0.3, 0.34, 0.5], "600 K": [0.33, 0.33, 0.36, 0.51], "900 K": [0.36, 0.36, 0.38, 0.52]}, "seebeck_mass_in_electron_masses": {"300 K": [0.5, 0.53, 0.62, 0.76], "600 K": [0.58, 0.59, 0.63, 0.8], "900 K": [0.63, 0.63, 0.66, 0.84]}, "highest_power_factor_over_relaxation_time_1e10_W_per_m_K2_s": {"300 K": 6.0, "600 K": 17, "900 K": 31}, "doping_at_that_power_factor_per_cm3": {"300 K": 6e+19, "600 K": 1e+20, "900 K": 3e+20}, "seebeck_coefficient_at_that_power_factor_microvolt_per_K": {"300 K": 111, "600 K": 132, "900 K": 131}, "gap_of_these_bands_eV": 0.71}, "ground_state": {"method": "r²SCAN+rVV10", "program": "dft", "energy_above_hull_meV_per_atom": 73, "magnetic_order": "none"}, "notes_on_the_results": {"notes": ["The undoped crystal's own electrons and holes change the coefficient by 10 μV/K or more up to 10¹⁹ per cm³ at 900 K, and the second set's often at heavier doping and lower temperature too. Those values hang on the gap, and on giving electrons and holes the same relaxation time. r²SCAN usually makes a gap too narrow. HSE06 gives these bands a gap of 1.00 eV.", "The bands have a gap of 0.71 eV, against a gap of 0.98 eV without spin–orbit coupling.", "Within 0.3 eV of their top, the valence bands have maxima at Γ (one valley, shared by 2 bands) and at Γ (one valley, 0.05 eV lower).", "The undoped values hang on the gap, and the coefficient above all on the assumption that electrons and holes have the same relaxation time. At 300 K the gap is too wide for the sums to give them.", "The remaining notes are on the crystal's structure and ground state.", "Another structure of this formula, one from the Materials Project in space group I4/mcm, lies 46 meV per atom below the crystal."]}, "run_times": {"this_property": ["r²SCAN single point, 2 runs (12 atoms): 6 s (32 k-points) and 8 s (128 k-points) on 4 vCPUs (AMD EPYC).", "r²SCAN single point with band energies, 3 runs (12 atoms, 5×5×5 k-mesh): from 5 s (bands at 7 k-points) to 14 s (bands at 35 k-points) on 4 vCPUs (AMD EPYC), summing to 27 s.", "r²SCAN+SOC single point with band energies, 3 runs (12 atoms, 54 k-points): from 8 s (bands at 11 k-points) to 23 s (bands at 86 k-points) on 16 vCPUs (AMD EPYC), summing to 40 s.", "BoltzTraP2, band interpolation and Boltzmann transport (12 atoms, 9 bands, 80 irreducible k-points): 3 s on 4 vCPUs (AMD EPYC).", "BoltzTraP2, band interpolation and search for valleys (12 atoms, 9 bands, 80 irreducible k-points): 2 s on 4 vCPUs (AMD EPYC).", "Together these used 14 vCPU-minutes."]}}